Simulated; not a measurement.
{"formula": "Ca3La5Se8", "space_group": "R-3m", "property": "relaxed structure and formation energy", "method": {"name": "r²SCAN+rVV10", "program": "dft"}, "notes": ["A learned potential took the relaxation's first steps, and DFT finished it. No distortion of lower symmetry was looked for, except any that an order of spins or orbitals brings, so the crystal may be unstable against one.", "The hull is built from a list of measured and predicted phases of these elements, in the same method. Most of those were relaxed by a learned potential and then loosely by DFT, which in a few left the potential's cell as it was.", "The states at the Fermi level are averaged over about 0.1 eV.", "A label such as La1 counts that element's sites, in the structure's order.", "The formation energy is relative to fcc Ca, double hcp La and trigonal Se.", "Our list of phases has no other structure of this formula, so none was compared."], "values": {"formation_energy_eV_per_atom": -2.254, "energy_above_hull_meV_per_atom": 44, "cohesive_energy_eV_per_atom": 5.34, "band_gap_eV": 0.0, "states_at_fermi_level_per_eV_per_atom": 0.39, "unenhanced_sommerfeld_coefficient_mJ_per_K2_per_mol_of_atoms": 0.91, "density_g_per_cm3": 5.51, "volume_Å3_per_atom": 27.24, "magnetic_order": "none", "dimensions_of_bonding": 3, "is_polar": false, "nearest_neighbours_Å": {"Ca–Se": 2.95, "La–Se": 3.01}, "neighbours": {"Ca": "6 Se (4 at 2.95 and 2 at 2.96 Å) [CaSe₆ octahedron]", "La1": "6 Se at 3.01 Å [LaSe₆ octahedron]", "La2": "6 Se at 3.01 Å [LaSe₆ octahedron]", "La3": "6 Se (2 at 3.06 and 4 at 3.07 Å) [LaSe₆ octahedron]", "Se1": "3 Ca at 2.96 Å and 3 La at 3.06 Å", "Se2": "2 Ca at 2.95 Å and 4 La (2 at 3.01 and 2 at 3.07 Å)"}, "lowest_mixture_of_other_formulas": [{"formula": "LaSe", "space_group": "Fm-3m", "share_of_atoms": 0.625, "formation_energy_eV_per_atom": -2.274, "structure_is_from": "the Materials Project"}, {"formula": "CaSe", "space_group": "Fm-3m", "share_of_atoms": 0.375, "formation_energy_eV_per_atom": -2.337, "structure_is_from": "the Materials Project"}], "energy_above_that_mixture_meV_per_atom": 44}, "structure": {"cell": {"a": 8.467, "c": 21.058}, "sites": [["Ca", "9d", 0.5, 0, 0.5], ["La", "3a", 0, 0, 0], ["La", "3b", 0, 0, 0.5], ["La", "9e", 0.5, 0, 0], ["Se", "6c", 0, 0, 0.2457], ["Se", "18h", 0.1634, 0.8366, 0.0866]], "relaxed_in": "r²SCAN+rVV10", "before_relaxation": {"source": "a calculated one from the Alexandria database", "space_group": "R-3m", "cell": {"a": 8.531, "c": 21.098}, "sites": [["Ca", "9d", 0.5, 0, 0.5], ["La", "3a", 0, 0, 0], ["La", "3b", 0, 0, 0.5], ["La", "9e", 0.5, 0, 0], ["Se", "6c", 0, 0, 0.2465], ["Se", "18h", 0.1639, 0.8361, 0.0861]]}}, "notes_on_the_results": {"notes": ["Through its 6 Se, Ca shares edges with 4 Ca and 8 La, and corners with 6 La. Through their 6 Se, La1 and La2 each share edges with 6 Ca and 6 La, and corners with 6 La (La–Se–La 177°). Through its 6 Se, La3 shares edges with 4 Ca and 8 La, and corners with 6 Ca.", "No lower state came from starting with parallel or opposed spins."], "on_the_method": {"known_error": "On compounds with a large volume per atom in our tests, it missed measured formation enthalpies by 0.06 eV per atom and volumes by 1.7% on average. Its competing phases and elements may have used any of our builds. Put on one zero, their energies agreed within 0.13 meV per atom in nine of ten, but about one magnetic run in fifty ended in another state."}}, "run_times": {"relaxation_and_ground_state": ["The learned potential PET-MAD, first guess at the structure, which DFT may not use (16 atoms): 12 s on 4 vCPUs (AMD EPYC).", "r²SCAN+rVV10 single point, 3 runs (16 atoms): from 17 s (98 k-points, light settings) to 40 s (3×3×3 k-mesh, spin-polarised) on 4 vCPUs (Intel Xeon), summing to 81 s.", "r²SCAN+rVV10 single point, 9 runs: from 13 s to 33 s (both of those: 16 atoms, 108 k-points, spin-polarised, light settings) on 16 vCPUs (Intel Xeon), summing to 3.3 min.", "r²SCAN+rVV10 relaxation (16 atoms, 108 k-points, 4 steps): 24 s on 16 vCPUs (Intel Xeon).", "r²SCAN+rVV10 single point with band energies (16 atoms, 5×5×5 k-mesh, bands at 65 k-points): 31 s on 16 vCPUs (Intel Xeon).", "Together these used 74 vCPU-minutes."]}}